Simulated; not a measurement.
{"formula": "ReBrCl3", "space_group": "C2/m", "property": "Bader charges", "method": {"name": "r²SCAN+rVV10, with Bader's analysis of the density", "program": "our DFT code", "known_error": "In our tests on over 100 crystals, our DFT code's and VASP's mean charges of an element differed by 0.01 e in the median, and by about 0.3 e at most, in perchlorates, where our DFT code's match a calculation with all the electrons."}, "notes": ["Sites are numbered by element in the order of the structure's list, and are given only where an element's atoms differ by 0.05 e or more.", "A Bader charge is not an oxidation state: in a salt it's usually smaller, and in an alloy it also counts how the atoms share the space.", "Our own script averages the atoms' charges, and gives any maximum of the density on a bond between two like atoms of a non-metal or metalloid to those atoms.", "The values leave out spin–orbit coupling.", "The remaining notes are on the crystal's structure and ground state.", "The crystal's structure is within 0.1 Å of space group Immm.", "Without a U, the gap in r²SCAN+rVV10 of a compound with moments on an open d shell can be several times too narrow.", "With spin–orbit coupling a gap in r²SCAN+rVV10 is usually too narrow, so it needn't be nearer the real one than the gap without.", "The magnetic orders were compared without spin–orbit coupling, which is strong on Re, and can change which is lowest.", "r²SCAN+rVV10 can choose the wrong magnetic order, or give one to a crystal that really has none."], "structure": {"cell": {"a": 12.011, "b": 6.563, "c": 7.945, "beta": 130.86}, "sites": [["Re", "4g", 0, 0.203, 0], ["Br", "4i", 0.3111, 0, 0.8162], ["Cl", "4i", 0.2121, 0, 0.2067], ["Cl", "8j", 0.0035, 0.2352, 0.2915]], "relaxed_in": "r²SCAN+rVV10", "starting_structure": "a calculated one, made by putting other elements into a structure from the Materials Project or the Crystallography Open Database and relaxing it with the learned potential PET-OMat"}, "values": {"mean_charges_e": {"Re": 1.58, "Br": -0.31, "Cl": -0.42}, "charges_of_unlike_sites_e": {"Cl1": -0.36, "Cl2": -0.46}, "mean_basin_volumes_Å3": {"Re": 13.2, "Br": 28.2, "Cl": 25.7}}, "ground_state": {"method": "r²SCAN+rVV10", "program": "our DFT code", "energy_above_hull_meV_per_atom": 4, "magnetic_order": "antiferromagnetic"}, "run_times": {"this_property": ["Our DFT code, r²SCAN+rVV10 single point with Bader charges (20 atoms, 96 k-points, spin-polarised): 57 s on 16 vCPUs (Intel Xeon)."]}}